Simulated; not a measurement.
{"formula": "Pu2OBr3", "space_group": "C2/m", "property": "band gap", "method": {"name": "HSE06, without phonons or spin–orbit coupling", "program": "dft", "known_error": "We have no test on such magnets, and in our tests on four magnetic dioxides of actinides HSE06 missed the measured gap by 0.3 eV on average."}, "notes": ["Spin–orbit coupling, which is left out, splits a partly filled f shell, and may change this gap markedly.", "Coordinates of k are in the reciprocal axes of the conventional cell.", "The remaining notes are on the crystal's structure and ground state.", "A partly filled 5f shell has several states in r²SCAN, and a calculation can end in one that is up to 0.1 eV per atom above the lowest, with another gap and another ranking of the magnetic orders.", "r²SCAN puts the filled 5f levels of plutonium too high and the empty ones too low, so the real gap may be much wider than r²SCAN's, as it was by 1.5 to 2 eV in our tests of three dioxides.", "r²SCAN+rVV10 can choose the wrong magnetic order, or give one to a crystal that really has none."], "caution": "Some of these results are doubtful; see the notes after them.", "structure": {"cell": {"a": 16.485, "b": 3.998, "c": 10.832, "beta": 118.77}, "sites": [["Pu", "4i", 0.0858, 0, 0.444], ["Pu", "4i", 0.3687, 0, 0.2144], ["O", "4i", 0.0744, 0, 0.6506], ["Br", "4i", 0.1598, 0, 0.0113], ["Br", "4i", 0.2674, 0, 0.3796], ["Br", "4i", 0.4494, 0, 0.7813]], "relaxed_in": "r²SCAN+rVV10", "starting_structure": "a calculated one from the Alexandria database"}, "values": {"band_gap_eV": 0.92, "gap_type": "direct", "valence_top_at": "zone-boundary point k = (0.5, 0.5, 0)", "conduction_bottom_at": "zone-boundary point k = (0.5, 0.5, 0)", "least_direct_gap_eV": 0.92, "band_gap_with_spin_orbit_eV": null}, "ground_state": {"method": "r²SCAN+rVV10", "program": "dft", "energy_above_hull_meV_per_atom": 11, "band_gap_eV": 0.32, "band_gap_with_spin_orbit_eV": 0.24, "magnetic_order": "antiferromagnetic"}, "notes_on_the_results": {"notes": ["HSE06's state is the lower of two that were found with the d or f orbitals filled differently, by 1 meV per atom.", "HSE06 with spin–orbit coupling isn't set up here for magnets. The change that the coupling makes in r²SCAN+rVV10 would leave a gap of 0.84 eV, but what it does to this partly filled shell there needn't hold in HSE06.", "The remaining notes are on the crystal's structure and ground state.", "The crystal's strongest bonds, judged by their lengths, formed layers before its relaxation, and now form a three-dimensional network.", "The ground state's moments on plutonium are the spins alone, without the orbital moments that spin–orbit coupling brings. The real moments on plutonium, and their order, may be quite different, or they may vanish."]}, "run_times": {"this_property": ["HSE06 single point with band energies, 2 runs (12 atoms, 24 k-points, spin-polarised): 10 min (bands at 3 k-points) and 11 min (bands at 4 k-points) on 16 vCPUs.", "PBEsol+U single point, 2 runs (12 atoms, 12 k-points, spin-polarised): 36 s to 2.3 min each on 4 vCPUs (Intel Xeon 6975P-C).", "PBEsol+U search for the lowest filling of the orbitals (12 atoms, 12 k-points, spin-polarised, light settings): 7.8 min on 4 vCPUs (Intel Xeon 6975P-C).", "Together these used 6.3 vCPU-hours."]}}